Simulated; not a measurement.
{"formula": "Sc5Ni2PtIn2", "space_group": "P4/mbm", "property": "orbital make-up of the electronic states", "method": {"name": "r²SCAN, with Löwdin's projections of the states", "program": "our DFT code", "known_error": "In our tests on 61 crystals, our DFT code and VASP agreed within 0.05 eV on a centre and 1 point on a share nine times in ten, but another choice of orbitals often changes a share by 10 to 60% of itself, and typically moves a centre by 0.1 eV, or by 0.3 for an early metal's d and 0.7 for a metal's p."}, "notes": ["Our DFT code projects the states on free atoms' orbitals, made orthogonal by Löwdin's method, and our own script averages over energy, so counts and shares are approximate.", "A shell's centre is the mean energy of the middle 80% of its filled states, over all its element's atoms, and its marks are the means around their 10% and 90% points. Its count includes its share of the bonds, so a formally empty shell has one too.", "Energies are from the Fermi level, and states are counted down to −12 eV, or −17 for Sc 3d, In 5s and In 5p. A shell may have gaps between its marks, so its centre is a mean and needn't be a level. Weight in a distant band can pull a mark far out, and the centre too.", "Densities of states are of both spins, and are converged to about 5%, except beside narrow peaks and in dips. Those at the Fermi level are averaged over about 0.1 eV, so beside a steep edge they take in its tail.", "The rest of the states lies in shells that aren't named, such as most elements' outer s, or in no orbital, as between the atoms. Most metals' empty p shells aren't projected on, so their neighbours' counts and shares take in part of that weight.", "The d shell of Sc is wide enough to take in part of the neighbours' states, so its weight in the filled states and at the Fermi level can be too high.", "These states are calculated without spin–orbit coupling, which would split In 5p and Pt 5d."], "values": {"filled_shells": {"Sc 3d": {"electrons_per_atom": 1.9, "centre_eV": -2.11, "lower_mark_eV": -4.5, "upper_mark_eV": -0.3}, "Ni 3d": {"electrons_per_atom": 8.9, "centre_eV": -2.38, "lower_mark_eV": -3.0, "upper_mark_eV": -1.6}, "Pt 5d": {"electrons_per_atom": 9.0, "centre_eV": -3.91, "lower_mark_eV": -4.6, "upper_mark_eV": -2.7}, "In 5s": {"electrons_per_atom": 1.2, "centre_eV": -5.91, "lower_mark_eV": -7.6, "upper_mark_eV": -2.5}, "In 5p": {"electrons_per_atom": 2.6, "centre_eV": -2.6, "lower_mark_eV": -5.5, "upper_mark_eV": -0.7}}, "states_at_the_fermi_level_per_eV_per_atom": 0.64, "mean_states_per_eV_per_atom_in_ranges_from_the_fermi_level": {"−1.5 to 0 eV": 0.57, "−0.3 to 0 eV": 0.5, "0 to 0.3 eV": 0.72, "0 to 1.5 eV": 0.87}, "shares_at_the_fermi_level_percent": {"Sc 3d": 59, "In 5p": 10, "Ni 3d": 6, "Pt 5d": 2, "In 5s": 1, "the rest": 21}, "states_at_the_fermi_level_per_eV_per_atom_of_its_element": {"Sc 3d": 0.76, "Ni 3d": 0.21, "Pt 5d": 0.1, "In 5s": 0.036, "In 5p": 0.33}}, "structure": {"cell": {"a": 10.862, "c": 3.261}, "sites": [["Sc", "2c", 0, 0.5, 0.5], ["Sc", "8j", 0.0689, 0.1996, 0.5], ["Ni", "4g", 0.3688, 0.8688, 0], ["Pt", "2a", 0, 0, 0], ["In", "4g", 0.1739, 0.6739, 0]], "relaxed_in": "r²SCAN", "starting_structure": "a calculated one from the Alexandria database"}, "ground_state": {"method": "r²SCAN", "program": "our DFT code", "energy_above_hull_meV_per_atom": 63, "magnetic_order": "none"}, "notes_on_the_results": {"notes": ["Within 1.5 eV of the Fermi level the density of states, per eV and atom and averaged over about 0.1 eV, is highest (1.29) at +1.40 eV. Within 1.5 eV of the Fermi level it is lowest (0.41) at −0.20 eV."]}, "run_times": {"this_property": ["Our DFT code, r²SCAN single point with density of states (20 atoms, 176 k-points, 720-point k-mesh for the density of states): 59 s on 16 vCPUs (AMD EPYC)."]}}